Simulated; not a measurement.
{"formula": "Hf5TiIn4", "space_group": "P4/mmm", "property": "orbital make-up of the electronic states", "method": {"name": "r²SCAN, with Löwdin's projections of the states", "program": "our DFT code", "known_error": "In our tests on 61 crystals, our DFT code and VASP agreed within 0.05 eV on a centre and 1 point on a share nine times in ten, but another choice of orbitals often changes a share by 10 to 60% of itself, and typically moves a centre by 0.1 eV, or by 0.3 for an early metal's d and 0.7 for a metal's p."}, "notes": ["Our DFT code projects the states on free atoms' orbitals, made orthogonal by Löwdin's method, and our own script averages over energy, so counts and shares are approximate.", "A shell's centre is the mean energy of the middle 80% of its filled states, over all its element's atoms, and its marks are the means around their 10% and 90% points. Its count includes its share of the bonds, so a formally empty shell has one too.", "Energies are from the Fermi level, and states are counted down to −17 eV. A shell may have gaps between its marks, so its centre is a mean and needn't be a level. Weight in a distant band can pull a mark far out, and the centre too.", "Densities of states are of both spins, and are converged to about 5%, except beside narrow peaks and in dips. Those at the Fermi level are averaged over about 0.1 eV, so beside a steep edge they take in its tail.", "The rest of the states lies in shells that aren't named, such as most elements' outer s, or in no orbital, as between the atoms. Most metals' empty p shells aren't projected on, so their neighbours' counts and shares take in part of that weight.", "These states are calculated without spin–orbit coupling, which would split Hf 5d and In 5p."], "structure": {"cell": {"a": 3.089, "c": 22.147}, "sites": [["Hf", "1a", 0, 0, 0], ["Hf", "2g", 0, 0, 0.2005], ["Hf", "2g", 0, 0, 0.4066], ["Ti", "1d", 0.5, 0.5, 0.5], ["In", "2h", 0.5, 0.5, 0.1006], ["In", "2h", 0.5, 0.5, 0.3014]], "relaxed_in": "r²SCAN", "starting_structure": "a calculated one from the Alexandria database"}, "values": {"filled_shells": {"Hf 5d": {"electrons_per_atom": 3.1, "centre_eV": -1.69, "lower_mark_eV": -4.7, "upper_mark_eV": -0.3}, "Ti 3d": {"electrons_per_atom": 2.8, "centre_eV": -1.27, "lower_mark_eV": -2.6, "upper_mark_eV": -0.3}, "In 5s": {"electrons_per_atom": 1.0, "centre_eV": -6.34, "lower_mark_eV": -8.9, "upper_mark_eV": -2.9}, "In 5p": {"electrons_per_atom": 2.3, "centre_eV": -3.16, "lower_mark_eV": -7.1, "upper_mark_eV": -0.8}}, "states_at_the_fermi_level_per_eV_per_atom": 0.77, "mean_states_per_eV_per_atom_in_ranges_from_the_fermi_level": {"−1.5 to 0 eV": 0.81, "−0.3 to 0 eV": 0.8, "0 to 0.3 eV": 0.66, "0 to 1.5 eV": 0.75}, "shares_at_the_fermi_level_percent": {"Hf 5d": 65, "Ti 3d": 13, "In 5p": 12, "In 5s": 2, "the rest": 9}, "states_at_the_fermi_level_per_eV_per_atom_of_its_element": {"Hf 5d": 0.99, "Ti 3d": 0.97, "In 5s": 0.031, "In 5p": 0.22}}, "ground_state": {"method": "r²SCAN", "program": "our DFT code", "energy_above_hull_meV_per_atom": 33, "magnetic_order": "none"}, "notes_on_the_results": {"notes": ["Within 1.5 eV of the Fermi level the density of states, per eV and atom and averaged over about 0.1 eV, is highest (1.35) at +1.20 eV. It stays above half of that from +0.73 to +1.48 eV. Within 1.5 eV of the Fermi level it is lowest (0.42) at +0.55 eV."]}, "run_times": {"this_property": ["Our DFT code, r²SCAN single point with density of states (10 atoms, 432 k-points, 1,323-point k-mesh for the density of states): 38 s on 16 vCPUs (Intel Xeon)."]}}